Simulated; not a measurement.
{"material": "amorphous TiO₂", "defect": "holes trapped by the film itself, singly and as a closed-shell pair", "method": "These results are calculated by density functional theory, in the hybrid HSE06 unless a key names another functional. The film is modelled by 6 periodic cells, with no surface, which were chosen from 8 for a low energy and a wide gap. First the learned potential PET-MAD-S 1.6 quenched them from the melt at about 50 K/ps, with springs to keep hot anions from pairing. r²SCAN then aged each by keeping whichever of over 100 local disturbances lowered it, and r²SCAN+rVV10 relaxed it to zero stress. Plain r²SCAN then relaxed its atoms once more. Each site is one cell, with the deepest trap that was found in it at each charge. A pair can lie elsewhere than a single carrier, or switch several bonds, so U needn't be one trap's. Our plane-wave PAW DFT code relaxed each charge at fixed volume and spin, first in r²SCAN (500 eV) from distorted starts and from the neighbouring charges' structures, and then in HSE06 (450 eV) from the best of those, at Γ. Spin–orbit coupling and zero-point motion are left out. Charged cells have Kumagai and Oba's correction, and vertical levels that of Gake et al., both in our own code, with the film's dielectric constants from perturbation theory in r²SCAN, at Γ in one to three of its cells.", "known_error": "In our tests, mostly on vacancies, H and main-group guests in oxides and nitrides, a site's thermodynamic level in HSE06 moved by 0.05 eV in VASP at the same structures (root mean square), by 0.2 in a cell four times as large, and by 0.2 with 60% more starts, which moved a mean of six sites by 0.1. Most hardly moved, and a few by 1 eV or more. Those starts moved HSE06's vertical levels by 0.4 eV, and formation energies in both HSE06 and r²SCAN by 0.2, apart from two sites in Si₃N₄. Where we compared them, HSE06's gaps of such cells lay from about 1.5 eV under measured ones (SiO₂ and AlN) to about 1 over (Nb₂O₅), so whether a level near an edge is in a real film's gap isn't settled.", "check_against_measurements": "In HSE06, eleven vertical levels in amorphous oxides were 0.9 eV from measured absorption, photoemission and detrapping energies (root mean square), which misses our bar of 0.6, though an absorption also has the attraction that these leave out. The error in a change was 1.2 eV, against 2.1 for predicting none. HSE06's thermodynamic levels in two silicate glasses failed against redox potentials in melts: under 80% of pairs were in order, and changes were worse than predicting none. A melt compensates each charge and these cells don't, and the errors follow the defect's charge, by about 1 eV for each unit.", "definitions": "A level is the Fermi level at which two relaxed charges are equal in energy, whatever barrier lies between them. A vertical level keeps the atoms of its first charge, and has no attraction between electron and hole. Each method's edges are its own highest filled and lowest empty levels of the same cell with nothing added. They can be tail states, and they and the film's own traps can lie on the miscoordinated atoms that a fast quench leaves. U is the level at which a charge gains an electron less that at which it loses one. A carrier counts as spread if under about half of it lies in a sphere of 15 atoms' volume. So small a cell can't hold a shallow, hydrogen-like state. A state with no unpaired electron is spin-restricted. Each method has its own state of each charge, which is the lowest that it found, except that one with a spread carrier has to be 0.7 eV lower to count. Charges that weren't tried can be lower, as the film itself can trap further carriers. A bond is any contact within 0.45 Å of the covalent radii's sum that no third atom bridges at over 80°. An atom's spin or share is that in its Voronoi cell.", "charges_tried": ["+2", "+1", "0"], "site": "5 of 6", "the_host_cells_atoms_by_number_of_bonds_in_r2scan": {"O": {"2": 16, "3": 49, "4": 7}, "Ti": {"5": 12, "6": 21, "7": 3}}, "structure_before_relaxing_made_from_the_r2scan_host": {"lattice_angstrom": [[10.598, 0.088, -0.123], [0.089, 10.547, -0.091], [-0.128, -0.089, 11.126]], "positions_angstrom": {"O1": [3.13, 9.48, 5.54], "O2": [3.75, 8.34, 9.42], "O3": [0.63, 1.91, 8.08], "O4": [7.34, 2.26, 3.4], "O5": [7.53, 2.37, 9.15], "O6": [6.27, 10.16, 5.37], "O7": [8.81, 9.53, 0.02], "O8": [8.12, 7.13, 4.63], "O9": [8.92, 0.26, 5.01], "O10": [9.63, 1.46, 10.42], "O11": [5.44, 4.07, 9.72], "O12": [1.95, 5.38, 2.14], "O13": [6.67, 7.08, 6.96], "O14": [5.39, 8.2, 3.67], "O15": [3.64, 4.04, 0.66], "O16": [0.79, 0.66, 3.8], "O17": [9.02, 5.43, 6.49], "O18": [6.1, 1.52, 6.97], "O19": [10.34, 7.64, 5.94], "O20": [7.91, 5.31, 10.35], "O21": [2.17, 3.1, 3.22], "O22": [5.11, 6.12, 11.08], "O23": [2.23, 6.89, 5.01], "O24": [5.13, 3.42, 3.04], "O25": [3.52, 4.98, 4.67], "O26": [7.21, 5.79, 2.03], "O27": [8.35, 9.03, 6.47], "O28": [0.64, 10.0, 6.58], "O29": [6.01, 10.56, 2.42], "O30": [3.5, 0.93, 7.66], "O31": [9.66, 4.08, 8.82], "O32": [0.9, 4.98, 6.38], "O33": [2.56, 6.31, 10.87], "O34": [4.18, 6.16, 2.51], "O35": [1.37, 2.35, 0.89], "O36": [4.38, 1.67, 1.07], "O37": [5.25, 1.43, 9.38], "O38": [9.12, 7.21, 8.45], "O39": [0.69, 5.95, 9.11], "O40": [3.6, 5.98, 8.48], "O41": [7.16, 1.04, 0.64], "O42": [3.0, 0.09, 2.86], "O43": [9.89, 7.13, 0.0], "O44": [0.43, 8.78, 4.14], "O45": [6.05, 5.76, 4.3], "O46": [0.76, 10.27, 1.14], "O47": [2.78, 3.23, 9.5], "O48": [1.81, 7.35, 7.38], "O49": [5.58, 9.85, 10.35], "O50": [8.08, 4.43, 4.51], "O51": [7.53, 10.13, 8.44], "O52": [6.28, 7.63, 9.26], "O53": [3.29, 3.84, 7.0], "O54": [4.33, 6.8, 6.23], "O55": [10.52, 4.6, 0.42], "O56": [8.95, 1.49, 7.19], "O57": [2.75, 0.55, 10.2], "O58": [6.61, 8.27, 1.22], "O59": [4.0, 8.55, 0.94], "O60": [9.91, 2.73, 2.27], "O61": [2.97, 8.24, 3.13], "O62": [1.12, 8.0, 1.58], "O63": [0.93, 8.61, 9.83], "O64": [8.27, 8.79, 3.0], "O65": [1.73, 1.91, 5.9], "O66": [6.5, 4.29, 7.0], "O67": [9.08, 0.44, 2.24], "O68": [4.9, 9.3, 7.54], "O69": [9.97, 2.68, 5.0], "O70": [6.81, 3.5, 1.24], "O71": [4.1, 1.34, 4.84], "O72": [-0.13, 4.94, 3.57], "Ti73": [7.53, 0.26, 6.55], "Ti74": [-0.62, 4.42, 5.19], "Ti75": [2.81, 5.58, 6.51], "Ti76": [0.62, 4.04, 2.14], "Ti77": [2.39, 1.54, 4.17], "Ti78": [2.83, 2.16, 11.14], "Ti79": [10.36, 1.41, 0.96], "Ti80": [6.63, 4.93, 0.08], "Ti81": [4.56, 0.14, 6.1], "Ti82": [7.0, 7.32, 3.13], "Ti83": [5.91, 1.85, 1.92], "Ti84": [4.88, 7.5, 7.9], "Ti85": [9.0, 1.65, 3.63], "Ti86": [9.2, 8.66, 4.8], "Ti87": [9.77, 5.48, 10.18], "Ti88": [9.52, 2.36, 8.8], "Ti89": [4.16, 10.36, 9.14], "Ti90": [2.43, 2.4, 7.66], "Ti91": [1.58, 8.54, 5.8], "Ti92": [3.72, 4.79, 10.17], "Ti93": [6.8, 0.66, 9.95], "Ti94": [6.84, 4.29, 3.14], "Ti95": [7.78, 9.87, 1.47], "Ti96": [1.46, 9.57, 2.8], "Ti97": [2.67, 6.98, 1.54], "Ti98": [10.57, 8.75, 0.02], "Ti99": [10.46, 6.39, 7.28], "Ti100": [7.19, 5.58, 5.88], "Ti101": [4.5, 9.42, 2.48], "Ti102": [0.01, 1.09, 6.36], "Ti103": [2.07, 7.3, 9.3], "Ti104": [7.72, 8.19, 8.07], "Ti105": [3.97, 6.92, 4.31], "Ti106": [6.11, 2.94, 8.19], "Ti107": [3.55, 4.41, 2.94], "Ti108": [5.35, 7.99, 10.91]}}, "gap_in_hse06_ev": 4.22, "gap_in_r2scan_ev": 2.98, "levels": [{"charges": "+2/+1", "above_valence_edge_in_hse06_ev": 2.18, "below_conduction_edge_in_hse06_ev": 2.04, "above_valence_edge_in_r2scan_ev": 1.35}, {"charges": "+1/0", "above_valence_edge_in_hse06_ev": 1.19, "below_conduction_edge_in_hse06_ev": 3.03, "above_valence_edge_in_r2scan_ev": 0.4}, {"charges": "+2/0", "above_valence_edge_in_hse06_ev": 1.68, "below_conduction_edge_in_hse06_ev": 2.53, "above_valence_edge_in_r2scan_ev": 0.87}], "vertical_levels": [{"from_charge": "+1", "to_charge": "0", "above_valence_edge_in_hse06_ev": 2.81, "below_conduction_edge_in_hse06_ev": 1.41}], "u_by_charge_in_hse06_ev": {"+1": -0.99}, "states_in_hse06": [{"charge": "+2", "unpaired_electrons": 0, "carriers": "bound", "lowest_of_the_charges_tried_at_fermi_levels": "below 1.68 eV", "correction_included_in_hse06_ev": 0.11, "new_bonds_between_anions": ["O23–O25 at 1.42 Å"], "trapped_pairs": [{"what": "two holes, in a new bond", "mainly_on": [{"atom": "O23", "bonds": "O at 1.42, Ti at 1.99, Ti at 2.08 Å"}, {"atom": "O25", "bonds": "O at 1.42, Ti at 1.99, Ti at 2.06, Ti at 2.42 Å"}]}], "other_minima": [{"uncorrected_energy_over_this_in_hse06_ev": 0.74, "unpaired_electrons": 0}], "unpaired_electrons_tried_in_either_method": [0], "starts": {"HSE06": 2, "r²SCAN": 10}, "largest_force_ev_per_angstrom": 0.035, "relaxed_positions_of_atoms_that_moved_over_0.15_angstrom": {"O14": [5.52, 8.14, 3.6], "O23": [2.4, 6.22, 4.66], "O25": [3.26, 5.08, 4.71], "O58": [6.73, 8.24, 1.12], "O61": [3.09, 8.16, 3.21], "Ti91": [1.5, 8.74, 5.94], "Ti105": [4.25, 6.83, 4.27], "Ti107": [3.56, 4.27, 2.46]}}, {"charge": "+1", "unpaired_electrons": 1, "carriers": "bound", "correction_included_in_hse06_ev": 0.03, "atoms_with_most_spin": [{"atom": "O6", "spin": 0.9, "bonds": "Ti at 2.00, Ti at 2.05 Å"}], "other_minima": [{"uncorrected_energy_over_this_in_hse06_ev": 0.22, "unpaired_electrons": 1}, {"uncorrected_energy_over_this_in_hse06_ev": 0.3, "unpaired_electrons": 1}], "unpaired_electrons_tried_in_either_method": [1], "starts": {"HSE06": 6, "r²SCAN": 9}, "largest_force_ev_per_angstrom": 0.044, "relaxed_positions_of_atoms_that_moved_over_0.15_angstrom": {"O6": [6.21, 10.3, 5.3], "O18": [6.32, 1.62, 6.93], "O27": [8.09, 9.05, 6.34], "Ti73": [7.61, 0.37, 6.65], "Ti81": [4.27, -0.05, 6.13], "Ti91": [1.39, 8.44, 5.79]}}, {"charge": "0", "unpaired_electrons": 0, "lowest_of_the_charges_tried_at_fermi_levels": "above 1.68 eV", "unpaired_electrons_tried_in_either_method": [0], "starts": {"HSE06": 2, "r²SCAN": 4}, "largest_force_ev_per_angstrom": 0.022, "relaxed_positions_of_atoms_that_moved_over_0.15_angstrom": {"O18": [6.32, 1.69, 6.95], "Ti81": [4.4, 0.01, 6.08]}}]}